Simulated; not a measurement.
{"formula": "Na2MgGeO4", "space_group": "Pc", "property": "band gap", "method": {"name": "HSE06, without phonons or spin–orbit coupling, but for the values that name the coupling", "program": "dft"}, "notes": ["Coordinates of k are in the reciprocal axes of the conventional cell."], "structure": {"cell": {"a": 5.33, "b": 5.625, "c": 8.89, "beta": 126.78}, "sites": [["Na", "2a", 0, 0.1731, 0], ["Na", "2a", 0.2534, 0.3204, 0.7554], ["Mg", "2a", 0.7367, 0.3165, 0.2499], ["Ge", "2a", 0.4853, 0.1833, 0.5027], ["O", "2a", 0.1305, 0.2072, 0.4749], ["O", "2a", 0.4243, 0.2938, 0.2982], ["O", "2a", 0.5942, 0.1187, 0.031], ["O", "2a", 0.7715, 0.3477, 0.704]], "relaxed_in": "r²SCAN", "starting_structure": "a calculated one from the Materials Cloud three-dimensional crystals database, as copied in the data set Massive Atomic Diversity"}, "values": {"band_gap_eV": 5.16, "gap_type": "indirect", "valence_top_at": "zone-boundary point k = (0.5, 0, 0)", "conduction_bottom_at": "Γ", "least_direct_gap_eV": 5.27, "least_direct_gap_at": "Γ", "band_gap_with_spin_orbit_eV": 5.16}, "ground_state": {"method": "r²SCAN", "program": "dft", "energy_above_hull_meV_per_atom": 0, "band_gap_eV": 4.04, "magnetic_order": "none"}, "notes_on_the_results": {"notes": ["Spin–orbit coupling doesn't change the gap in r²SCAN on this structure, and so is taken not to change HSE06's."], "on_the_method": {"known_error": "In our tests on crystals other than halides to which it gave 4 to 6 eV, HSE06 missed 14 measured band gaps by 0.4 eV on average, nearly always too narrow, and 28 edges of absorption by as much, either way."}}, "run_times": {"this_property": ["HSE06 single point with band energies (16 atoms, 36 k-points, bands at 6 k-points): 77 s on 16 vCPUs (Intel Xeon).", "r²SCAN+SOC single point with band energies (16 atoms, 48 k-points, with a search for the band edges over many further k-points): 42 s on 16 vCPUs (AMD EPYC).", "Together these used 32 vCPU-minutes.", "Of these, the runs added for a study of the band edges with spin–orbit coupling (methods run: r²SCAN+SOC) used 11 vCPU-minutes.", "A calculation may also rest on runs that weren't added for it."]}}